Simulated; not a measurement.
{"formula": "Sn3Ir2Se3", "space_group": "R-3", "property": "lattice thermal conductivity", "of": {"temperature_K": 300}, "method": {"name": "the phonons' Boltzmann equation with three-phonon, four-phonon and isotope scattering, and wave-like tunnelling between branches, on forces from r²SCAN", "program": "The DFT code, phono3py 4.13 and FourPhonon 1.3, with our own scripts for the force constants", "known_error": "In our test of r²SCAN near 300 K on 44 crystals that are bonded in three dimensions, it lay typically 13% above single crystals' measured values and 50% above polycrystals', and one in ten was off by a factor of 2."}, "notes": ["The crystal is taken as perfectly ordered, and any mixing of its elements on one kind of site, as in a solid solution, would usually lower the conductivity, and greatly if their masses differ widely.", "The conductivity is a mean over directions, for the perfect lattice as it is at 0 K, whether or not that survives to this temperature.", "The force constants were fitted to the forces in 48 randomly displaced supercells, with Born charges found by perturbation theory with r²SCAN.", "The strongest bonds set the cubic forces' share, which says little of a loosely held atom.", "The carriers' medians are weighted by the heat that each mode carries, and that of the free path needn't be the product of the other two. These medians follow whichever modes still carry the heat, so more scattering can raise them.", "Branches are counted from the lowest at each wavevector.", "The phonons' mesh has 225 wavevectors, and a listed mode's share of the heat is that of all its equivalent wavevectors together. The modes nearest Γ also stand for the longer waves that the mesh misses, so their shares, and those of the lowest frequencies, depend on the mesh.", "Tunnelling between branches is in the conductivity, and is left out of the shares of the heat and of the medians.", "An element's sites are numbered in the order in which the structure lists them.", "Wavevectors q are in the reciprocal axes of the conventional cell.", "The values leave out spin–orbit coupling."], "values": {"conductivity_W_per_m_K": 7.5, "conductivity_by_axis_W_per_m_K": {"a": 7.3, "b": 7.3, "c": 8.0}, "isotopically_pure_conductivity_W_per_m_K": 7.6, "conductivity_in_100_nm_grains_W_per_m_K": 3.0, "frequency_below_which_heat_is_carried_in_100_nm_grains_cm-1": {"50%": 50, "90%": 100}, "percent_of_heat_by_the_lowest_three_branches_in_100_nm_grains": 64, "lattice_thermal_diffusivity_mm2_per_s": 4.4, "isochoric_heat_capacity_MJ_per_m3_K": 1.72, "heat_carriers": {"median_free_path_nm": 170, "median_speed_km_per_s": 2.4, "median_lifetime_ps": 68, "percent_of_heat_capacity_that_carries_half_the_heat": 0.5}, "frequency_below_which_heat_is_carried_cm-1": {"50%": 34, "90%": 67}, "percent_of_heat_by_frequency_cm-1": {"0 to 20": 9, "20 to 30": 26, "30 to 40": 21, "40 to 50": 20, "50 to 60": 11, "60 to 70": 4, "70 to 80": 2, "80 to 90": 2, "90 to 100": 1, "over 100": 4}, "percent_of_heat_by_branch": {"1": 36, "2": 24, "3": 23, "4": 4, "5": 2, "6": 1, "7 to 96": 10}, "modes_that_carry_the_most_heat": [{"branch": 3, "at": "q = (1/5, 0, 0)", "equivalent_wavevectors": 6, "frequency_cm-1": 27, "speed_km_per_s": 4.4, "lifetime_ps": 110, "percent_of_heat": 7.3}, {"branch": 1, "at": "q = (0, 1/5, 1/3)", "equivalent_wavevectors": 6, "frequency_cm-1": 23, "speed_km_per_s": 2.4, "lifetime_ps": 260, "percent_of_heat": 5.0}, {"branch": 1, "at": "q = (1/5, 0, 0)", "equivalent_wavevectors": 6, "frequency_cm-1": 15, "speed_km_per_s": 2.6, "lifetime_ps": 180, "percent_of_heat": 4.0}, {"branch": 2, "at": "q = (1/5, 0, 1/3)", "equivalent_wavevectors": 6, "frequency_cm-1": 23, "speed_km_per_s": 2.5, "lifetime_ps": 180, "percent_of_heat": 3.9}, {"branch": 1, "at": "q = (1/5, 0, 1/3)", "equivalent_wavevectors": 6, "frequency_cm-1": 22, "speed_km_per_s": 2.4, "lifetime_ps": 200, "percent_of_heat": 3.6}, {"branch": 3, "at": "q = (0, 0, 1/3)", "equivalent_wavevectors": 2, "frequency_cm-1": 32, "speed_km_per_s": 4.4, "lifetime_ps": 120, "percent_of_heat": 3.6}, {"branch": 3, "at": "q = (0, 1/5, 1/3)", "equivalent_wavevectors": 6, "frequency_cm-1": 41, "speed_km_per_s": 4.2, "lifetime_ps": 51, "percent_of_heat": 3.1}, {"branch": 1, "at": "q = (1/5, 1/5, 0)", "equivalent_wavevectors": 6, "frequency_cm-1": 25, "speed_km_per_s": 2.3, "lifetime_ps": 200, "percent_of_heat": 3.0}], "heat_capacity_weighted_anharmonic_linewidth_percent_of_frequency": 0.48, "cubic_forces_at_classical_thermal_displacements_percent_of_harmonic": 14, "four_phonon_percent_of_heat_carrying_phonons_scattering": 2, "tunnelling_percent_of_conductivity": 2}, "structure": {"cell": {"a": 12.75, "c": 15.641}, "sites": [["Sn", "18f", 0.0103, 0.1716, 0.3395], ["Sn", "18f", 0.0608, 0.6049, 0.6068], ["Ir", "6c", 0, 0, 0.2463], ["Ir", "18f", 0.0004, 0.5002, 0.7549], ["Se", "18f", 0.0173, 0.1813, 0.8344], ["Se", "18f", 0.0523, 0.601, 0.1005]], "relaxed_in": "r²SCAN", "starting_structure": "a calculated one from the Materials Project"}, "ground_state": {"method": "r²SCAN", "program": "dft", "energy_above_hull_meV_per_atom": 0, "magnetic_order": "none"}, "notes_on_the_results": {"notes": ["The conductivity would be 2% higher without four-phonon scattering, and unchanged in the relaxation-time approximation.", "Our own correction for the longest sound waves, which phono3py's mesh samples poorly, gives 17% of the conductivity.", "The grains' walls are taken to scatter every phonon. The conductivity in grains includes 0.19 W/(m K) of tunnelling, which was calculated again with the walls' scattering added to the modes' widths.", "By the fitted force constants, the lowest optical mode at Γ is 58 cm⁻¹, moving the atoms mostly perpendicular to c, with 51% of its kinetic energy on Sn (29% on Sn2 and 22% on Sn1), 35% on Ir (30% on Ir2) and 15% on Se; and the lowest mode of the waves that double the cell, at q = (1/2, 0, 1/2), is 41 cm⁻¹, moving the atoms mostly perpendicular to c, with 39% of its kinetic energy on Ir (28% on Ir2 and 11% on Ir1), 39% on Sn (26% on Sn1 and 13% on Sn2) and 23% on Se (14% on Se2). A mode can be low because its atoms are heavy, so these shares needn't show which atom is held most loosely.", "A separate calculation of its harmonic spectrum, by frozen waves, found no imaginary mode at its own wavevectors.", "The remaining notes are on the crystal's structure and ground state.", "At its size, the gap in r²SCAN is typically 20 to 40% too narrow, by our tests, and can be under half the real one."]}, "run_times": {"this_property": ["Drawing of randomly displaced supercells: 3 s on 4 vCPUs (AMD EPYC).", "r²SCAN single point, 52 runs: from 18 s (96 atoms, 4 k-points) to 4.5 min (160 atoms, 2×2×2 k-mesh) on 16 vCPUs, summing to 66 min.", "r²SCAN DFPT permittivity and Born charges with their ground state (32 atoms, 54 k-points, further k-points of its own for the field's response): 6.9 min on 16 vCPUs (Intel Xeon).", "phono3py and FourPhonon, phonon Boltzmann transport with three-phonon scattering and randomly sampled four-phonon processes, after a fit of force constants to given forces (32 atoms, 225 three-phonon q-points): 5.7 min on 16 vCPUs (AMD EPYC).", "Together these used 21 vCPU-hours."]}}